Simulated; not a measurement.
{"series": "Ions by the loss of Cl from MoOₙCl, in the gas", "what_changes": "the number of O ligands, n", "about": "These values are gathered from the members' own records, and the series may have further members that aren't given here. A pair of members is compared in the methods that have both. The methods disagree on it if two put it in opposite orders, each by more than any stated margin, and it's otherwise too close to tell if one is within that margin. Signs are counted likewise. A percentage is null where the mean size is within the margin. Agreement between methods doesn't show that they're right.", "quantities": [{"quantity": "the threshold at 0 K of dissociative attachment, with the electron on what is lost, in eV", "methods_and_checks": ["A threshold is the least energy that an electron has to bring for the parts at rest, with no barrier or resonance calculated, and a negative one means that the step gives out energy. Single points in PySCF, in a triple-zeta basis with diffuse functions (quadruple zeta for CCSD(T)), on ωB97X-D3(BJ) structures, with a shared spin–orbit shift and, unless the value is vertical, zero-point energy. A member may never have been made. Each ion has the lowest form that any start reached. Other isomers weren't searched for, and may lie lower. Thresholds of attachment aren't checked against measurements."], "members": [{"member": "e⁻ + MoCl → Mo + Cl⁻", "ωB97M-V": 0.26, "PBE0-D3(BJ)": 0.23, "r²SCAN-D4": 0.2, "B2GP-PLYP-D3(BJ)": 0.33, "CCSD(T)": 0.2}, {"member": "e⁻ + MoOCl → MoO + Cl⁻", "ωB97M-V": 1.15, "PBE0-D3(BJ)": 1.14, "r²SCAN-D4": 1.15, "B2GP-PLYP-D3(BJ)": 1.28, "CCSD(T)": 1.23}, {"member": "e⁻ + MoO2Cl → MoO2 + Cl⁻", "ωB97M-V": 0.95, "PBE0-D3(BJ)": 1.0, "r²SCAN-D4": 1.06, "B2GP-PLYP-D3(BJ)": 1.12, "CCSD(T)": 1.08}], "agreement": {"margin": 0.05, "all methods": {"on_each_member's_sign": {"agree": 3, "disagree": 0}, "on_each_pair's_order": {"agree": 3, "disagree": 0}}, "PBE0-D3(BJ) against ωB97M-V": {"on_each_member's_sign": {"agree": 3, "disagree": 0}, "on_each_pair's_order": {"agree": 3, "disagree": 0}, "mean_difference": 0.00333, "mean_absolute_difference_as_percent_of_the_mean_size": 3.8, "mean_absolute_difference_in_changes_between_members_as_percent_of_their_mean_size": 9.0}, "r²SCAN-D4 against ωB97M-V": {"on_each_member's_sign": {"agree": 3, "disagree": 0}, "on_each_pair's_order": {"agree": 3, "disagree": 0}, "mean_difference": 0.0167, "mean_absolute_difference_as_percent_of_the_mean_size": 7.2, "mean_absolute_difference_in_changes_between_members_as_percent_of_their_mean_size": 19.1}, "B2GP-PLYP-D3(BJ) against ωB97M-V": {"on_each_member's_sign": {"agree": 3, "disagree": 0}, "on_each_pair's_order": {"agree": 3, "disagree": 0}, "mean_difference": 0.123, "mean_absolute_difference_as_percent_of_the_mean_size": 15.7, "mean_absolute_difference_in_changes_between_members_as_percent_of_their_mean_size": 11.2}, "CCSD(T) against ωB97M-V": {"on_each_member's_sign": {"agree": 3, "disagree": 0}, "on_each_pair's_order": {"agree": 3, "disagree": 0}, "mean_difference": 0.05, "mean_absolute_difference_as_percent_of_the_mean_size": 11.4, "mean_absolute_difference_in_changes_between_members_as_percent_of_their_mean_size": 21.3}}}, {"quantity": "the threshold at 0 K of dissociative ionisation, in eV", "methods_and_checks": ["A threshold is the least energy that an electron has to bring for the parts at rest, with no barrier or resonance calculated, and a negative one means that the step gives out energy. Single points in PySCF, in a triple-zeta basis with diffuse functions (quadruple zeta for CCSD(T)), on ωB97X-D3(BJ) structures, with a shared spin–orbit shift and, unless the value is vertical, zero-point energy. A member may never have been made. Each ion has the lowest form that any start reached. Other isomers weren't searched for, and may lie lower. The check that follows covers only the members that are marked as within it. On 16 measured thresholds of dissociative ionisation (of halomethanes, three hydrides and three carbonyls), ωB97M-V is off by a mean of 0.25 eV (2.1%), which passes the limit of 3% that was set beforehand, as do its trends."], "members": [{"member": "e⁻ + MoCl → Mo⁺ + Cl + 2 e⁻", "ωB97M-V": 10.76, "PBE0-D3(BJ)": 10.94, "r²SCAN-D4": 11.25, "B2GP-PLYP-D3(BJ)": 10.81, "CCSD(T)": 10.81}, {"member": "e⁻ + MoOCl → MoO⁺ + Cl + 2 e⁻", "note": "The methods disagree on the spin of MoO⁺: the doublet is lower in ωB97M-V, by up to 0.10 eV. The relaxed MoO⁺ is taken as the quartet in every method.", "ωB97M-V": 12.27, "PBE0-D3(BJ)": 12.29, "r²SCAN-D4": 12.39, "B2GP-PLYP-D3(BJ)": 12.18, "CCSD(T)": 12.16}, {"member": "e⁻ + MoO2Cl → MoO2⁺ + Cl + 2 e⁻", "note": "In the reference determinant of B2GP-PLYP-D3(BJ), MoO2⁺ is a mixture of spins (⟨S²⟩ is 0.91, against 0.75 for a pure doublet), which makes B2GP-PLYP-D3(BJ) less sure.", "ωB97M-V": 13.17, "PBE0-D3(BJ)": 13.21, "r²SCAN-D4": 13.28, "B2GP-PLYP-D3(BJ)": 13.23, "CCSD(T)": 13.06}], "agreement": {"margin": 0.05, "all methods": {"on_each_member's_sign": {"agree": 3, "disagree": 0}, "on_each_pair's_order": {"agree": 3, "disagree": 0}}, "PBE0-D3(BJ) against ωB97M-V": {"on_each_member's_sign": {"agree": 3, "disagree": 0}, "on_each_pair's_order": {"agree": 3, "disagree": 0}, "mean_difference": 0.08, "mean_absolute_difference_as_percent_of_the_mean_size": 0.7, "mean_absolute_difference_in_changes_between_members_as_percent_of_their_mean_size": 6.6}, "r²SCAN-D4 against ωB97M-V": {"on_each_member's_sign": {"agree": 3, "disagree": 0}, "on_each_pair's_order": {"agree": 3, "disagree": 0}, "mean_difference": 0.24, "mean_absolute_difference_as_percent_of_the_mean_size": 2.0, "mean_absolute_difference_in_changes_between_members_as_percent_of_their_mean_size": 15.8}, "B2GP-PLYP-D3(BJ) against ωB97M-V": {"on_each_member's_sign": {"agree": 3, "disagree": 0}, "on_each_pair's_order": {"agree": 3, "disagree": 0}, "mean_difference": 0.00667, "mean_absolute_difference_as_percent_of_the_mean_size": 0.6, "mean_absolute_difference_in_changes_between_members_as_percent_of_their_mean_size": 6.2}, "CCSD(T) against ωB97M-V": {"on_each_member's_sign": {"agree": 3, "disagree": 0}, "on_each_pair's_order": {"agree": 3, "disagree": 0}, "mean_difference": -0.0567, "mean_absolute_difference_as_percent_of_the_mean_size": 0.7, "mean_absolute_difference_in_changes_between_members_as_percent_of_their_mean_size": 6.6}}}, {"quantity": "the threshold at 0 K of dissociative attachment, with the electron on what remains, in eV", "methods_and_checks": ["A threshold is the least energy that an electron has to bring for the parts at rest, with no barrier or resonance calculated, and a negative one means that the step gives out energy. Single points in PySCF, in a triple-zeta basis with diffuse functions (quadruple zeta for CCSD(T)), on ωB97X-D3(BJ) structures, with a shared spin–orbit shift and, unless the value is vertical, zero-point energy. A member may never have been made. Each ion has the lowest form that any start reached. Other isomers weren't searched for, and may lie lower. Thresholds of attachment aren't checked against measurements."], "members": [{"member": "e⁻ + MoCl → Mo⁻ + Cl", "ωB97M-V": 3.23, "PBE0-D3(BJ)": 3.4, "r²SCAN-D4": 3.44, "B2GP-PLYP-D3(BJ)": 3.27, "CCSD(T)": 3.02}, {"member": "e⁻ + MoOCl → MoO⁻ + Cl", "note": "The methods disagree on the spin of MoO⁻: the sextet is lower in PBE0-D3(BJ) and r²SCAN-D4, by up to 0.23 eV. The relaxed MoO⁻ is taken as the quartet in every method.", "ωB97M-V": 3.55, "PBE0-D3(BJ)": 3.74, "r²SCAN-D4": 3.84, "B2GP-PLYP-D3(BJ)": 3.74, "CCSD(T)": 3.51}, {"member": "e⁻ + MoO2Cl → MoO2⁻ + Cl", "ωB97M-V": 2.45, "PBE0-D3(BJ)": 2.47, "r²SCAN-D4": 2.67, "B2GP-PLYP-D3(BJ)": 2.75, "CCSD(T)": 2.53}], "agreement": {"margin": 0.05, "all methods": {"on_each_member's_sign": {"agree": 3, "disagree": 0}, "on_each_pair's_order": {"agree": 3, "disagree": 0}}, "PBE0-D3(BJ) against ωB97M-V": {"on_each_member's_sign": {"agree": 3, "disagree": 0}, "on_each_pair's_order": {"agree": 3, "disagree": 0}, "mean_difference": 0.127, "mean_absolute_difference_as_percent_of_the_mean_size": 4.1, "mean_absolute_difference_in_changes_between_members_as_percent_of_their_mean_size": 15.5}, "r²SCAN-D4 against ωB97M-V": {"on_each_member's_sign": {"agree": 3, "disagree": 0}, "on_each_pair's_order": {"agree": 3, "disagree": 0}, "mean_difference": 0.24, "mean_absolute_difference_as_percent_of_the_mean_size": 7.8, "mean_absolute_difference_in_changes_between_members_as_percent_of_their_mean_size": 7.3}, "B2GP-PLYP-D3(BJ) against ωB97M-V": {"on_each_member's_sign": {"agree": 3, "disagree": 0}, "on_each_pair's_order": {"agree": 3, "disagree": 0}, "mean_difference": 0.177, "mean_absolute_difference_as_percent_of_the_mean_size": 5.7, "mean_absolute_difference_in_changes_between_members_as_percent_of_their_mean_size": 23.6}, "CCSD(T) against ωB97M-V": {"on_each_member's_sign": {"agree": 3, "disagree": 0}, "on_each_pair's_order": {"agree": 3, "disagree": 0}, "mean_difference": -0.0567, "mean_absolute_difference_as_percent_of_the_mean_size": 3.6, "mean_absolute_difference_in_changes_between_members_as_percent_of_their_mean_size": 26.4}}}]}